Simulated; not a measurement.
{"formula": "PdAlIrO6", "space_group": "P-31c", "property": "Bader charges", "method": {"name": "r²SCAN, with Bader's analysis of the density", "program": "our DFT code", "known_error": "In our tests on over 100 crystals, our DFT code's and VASP's mean charges of an element differed by 0.01 e in the median, and by about 0.3 e at most, in perchlorates, where our DFT code's match a calculation with all the electrons."}, "notes": ["A Bader charge is not an oxidation state: in a salt it's usually smaller, and in an alloy it also counts how the atoms share the space.", "Our own script averages the atoms' charges, and gives any maximum of the density on a bond between two like atoms of a non-metal or metalloid to those atoms.", "Electrons between the atoms, as in an electride, count as an atom's unless the density has a maximum there.", "The values leave out spin–orbit coupling.", "The remaining notes are on the crystal's structure and ground state.", "Without a U, r²SCAN can turn an insulating oxide or halide with moments into a metal.", "The magnetic orders were compared without spin–orbit coupling, which is strong on Ir, and can change which is lowest.", "r²SCAN can give a metal moments that are too large, or that the real one lacks, and can choose the wrong order."], "caution": "The crystal's structure or ground state is in some doubt; see the notes after the results.", "structure": {"cell": {"a": 4.93, "c": 8.533}, "sites": [["Pd", "2b", 0, 0, 0], ["Al", "2c", "1/3", "2/3", 0.25], ["Ir", "2d", "2/3", "1/3", 0.25], ["O", "12i", 0.0092, 0.3544, 0.1293]], "relaxed_in": "r²SCAN", "starting_structure": "a calculated one from the Alexandria database"}, "values": {"mean_charges_e": {"Pd": 1.52, "Al": 2.59, "Ir": 2.12, "O": -1.04}, "mean_basin_volumes_Å3": {"Pd": 11.5, "Al": 3.1, "Ir": 10.8, "O": 10.7}}, "ground_state": {"method": "r²SCAN", "program": "our DFT code", "energy_above_hull_meV_per_atom": 84, "magnetic_order": "ferromagnetic", "kind_of_order_is_decided_in_this_method": false}, "notes_on_the_results": {"notes": ["The remaining notes are on the crystal's structure and ground state.", "The magnetic order is undecided, since the lowest states are too close to rank with confidence.", "The Ir ions lie on a symmetry axis and, by a rough count from the net moment, may have their d level partly filled. Uniform strains that split it led to no clearly lower state, but no run started from a Jahn–Teller distortion that alternates from ion to ion. So r²SCAN could have missed a gap that needs such a distortion, or an order of the orbitals or charges."]}, "run_times": {"this_property": ["Our DFT code, r²SCAN single point with Bader charges (18 atoms, 600 k-points, spin-polarised): 25 s on 16 vCPUs (AMD EPYC)."]}}